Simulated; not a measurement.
{"material": "amorphous B₀.₆Nd₀.₄O₁.₅ on GaN", "family": "amorphous insulators on GaN and silicon carbide", "design": {"channel": "GaN", "host": "B", "guest": "Nd", "share": 0.4, "nitrogen": 0}, "what": "one cell of amorphous B₀.₆Nd₀.₄O₁.₅", "formula": "Nd18B28O69", "method": "Quenched from the melt with the learned potential PET-MAD, which also gave the vibrations, and relaxed with its cell in r²SCAN (our DFT code). The gap with vibrations is from one snapshot, so its difference from the gap at rest is noisy. A gap is at Γ. It passes over one filled level for every 20 anions, and up to as many empty ones that are spread over fewer than ten atoms. The optical permittivity is from r²SCAN in VASP.", "check_against_measurements": {"summary": "Barriers for holes were compared with 18 photoemission values from three groups, mostly of simple oxides on GaN. A change of insulator within one group's values was 0.63 eV off, against 1.03 eV for predicting no change, but among the metal oxides alone it was hardly better than predicting no change. Barriers for electrons failed the same check (1.6 eV off, no better than no change), and oxynitrides, the interface's own dipole and the other properties are unchecked.", "properties": {"barrier for holes": {"bar": "missed, with an error in a change of 0.63 eV, where 0.5 was allowed and predicting no change gives 1.03", "least_change_taken_as_resolved": "0.65 eV"}}, "failed": {"barrier for electrons": "an error in a change of 1.63 eV, against a bar of 0.50 and 1.60 for predicting no change"}}, "known_limit": "Against 12 measured cases on GaN and SiC, ten of this method's conduction edges were within about 0.8 eV, as often high as low. MgO's was about 3 eV too low, and that of an oxide of Al and Ti 1.5 eV too high. So a change in the barrier for electrons between insulators was no better than predicting none. Where our DFT code holds a lanthanide's 4f shell in the core, it uses pslibrary's PAW files with an added f projector. That projector was set by agreement with VASP, so a repeat in VASP isn't wholly independent.", "caveats": ["The learned potential treated Nd as La. DFT has Nd with its 4f shell in the core, so the edges leave out any 4f levels.", "By our own rule, a cell is partly crystallised if its cations' strongest Bragg peak is over half a perfect crystal's. Glassy ones have 0.15 to 0.4 of it, and some lie between.", "The hybrid's gaps of these glasses can miss those of real films by about 2 eV either way. Silica's is 9.9 eV against a measured 8.9 (Afanas'ev and Stesmans, 2000), and MgO's barriers on GaN are 2.3 eV for holes and 0.1 for electrons, against a measured 1.2 and 2.8 (Supardan and colleagues, 2019)."], "quench_ps": 15.0, "partly_crystallised": false, "density_g_cm3": 4.531, "optical_permittivity_zz": 3.009, "gap_ev": {"r2scan": 5.077, "hse06": 6.198, "dielectric_dependent_pbe0": 7.733, "dielectric_dependent_pbe0_with_vibrations": 7.243}, "cations": {"B": {"anions_around": 3.0, "median_bond_angstrom": 1.374}, "Nd": {"anions_around": 7.667, "median_bond_angstrom": 2.478}}, "largest_force_left_ev_angstrom": 0.055, "structure_from_learned_potential": {"lattice_angstrom": [[11.575, 0.0, 0.0], [0.0, 11.575, 0.0], [0.0, 0.0, 11.575]], "sites_fractional": [["O", 0.1406, 0.1279, 0.1272], ["O", 0.1771, 0.3291, 0.0791], ["O", 0.0181, 0.91, 0.5477], ["O", 0.6894, 0.6199, 0.0327], ["B", 0.3098, 0.9884, 0.6315], ["O", 0.3268, 0.5205, 0.7078], ["O", 0.9188, 0.0629, 0.4538], ["B", 0.9178, 0.5962, 0.5927], ["Nd", 0.9379, 0.4726, 0.8474], ["B", 0.2501, 0.7799, 0.4013], ["O", 0.3515, 0.2128, 0.2302], ["B", 0.7235, 0.8771, 0.5924], ["B", 0.1326, 0.8844, 0.5626], ["O", 0.4, 0.9118, 0.6177], ["B", 0.6538, 0.6138, 0.3294], ["O", 0.7282, 0.3753, 0.592], ["B", 0.2679, 0.5741, 0.7975], ["Nd", 0.7003, 0.417, 0.0836], ["B", 0.2824, 0.6104, 0.14], ["B", 0.6232, 0.3288, 0.6154], ["O", 0.0139, 0.9281, 0.888], ["O", 0.6114, 0.5164, 0.2754], ["O", 0.9225, 0.7156, 0.1614], ["O", 0.8541, 0.4386, 0.2538], ["B", 0.1111, 0.2428, 0.1277], ["Nd", 0.0842, 0.1143, 0.8204], ["O", 0.558, 0.2899, 0.147], ["O", 0.5742, 0.2456, 0.5493], ["O", 0.058, 0.4111, 0.4156], ["O", 0.5226, 0.7242, 0.9958], ["O", 0.2891, 0.3208, 0.8374], ["B", 0.0493, 0.5269, 0.4503], ["O", 0.593, 0.6469, 0.4304], ["Nd", 0.309, 0.0274, 0.1433], ["Nd", 0.7193, 0.8037, 0.1259], ["O", 0.2884, 0.6834, 0.829], ["Nd", 0.3845, 0.3449, 0.0431], ["B", 0.9773, 0.026, 0.5481], ["O", 0.7949, 0.9353, 0.2854], ["O", 0.9824, 0.0954, 0.6433], ["O", 0.8574, 0.3365, 0.9642], ["O", 0.3956, 0.1414, 0.9932], ["O", 0.185, 0.6408, 0.0853], ["O", 0.9563, 0.7514, 0.9616], ["B", 0.4207, 0.7524, 0.0558], ["Nd", 0.5103, 0.8371, 0.4563], ["O", 0.2308, 0.8272, 0.2931], ["O", 0.0385, 0.9079, 0.2956], ["O", 0.4546, 0.0297, 0.8372], ["O", 0.4597, 0.4934, 0.5618], ["Nd", 0.4881, 0.8341, 0.7938], ["Nd", 0.1753, 0.8046, 0.9446], ["B", 0.8216, 0.3524, 0.3114], ["Nd", 0.7913, 0.1703, 0.5641], ["O", 0.7282, 0.1224, 0.7767], ["Nd", 0.6779, 0.5789, 0.6287], ["O", 0.5574, 0.8342, 0.2528], ["O", 0.0614, 0.6049, 0.3658], ["O", 0.5982, 0.3168, 0.9157], ["O", 0.0259, 0.5517, 0.5653], ["B", 0.7489, 0.9611, 0.39], ["B", 0.9388, 0.8756, 0.961], ["O", 0.1836, 0.5026, 0.8474], ["B", 0.3156, 0.272, 0.3249], ["O", 0.1954, 0.9403, 0.6455], ["O", 0.3475, 0.7169, 0.4168], ["O", 0.4562, 0.001, 0.3105], ["O", 0.0088, 0.2713, 0.1813], ["O", 0.8639, 0.9246, 0.0356], ["O", 0.1775, 0.8004, 0.4927], ["O", 0.2555, 0.0187, 0.9026], ["O", 0.3693, 0.8497, 0.0206], ["O", 0.1997, 0.2903, 0.345], ["B", 0.6296, 0.3834, 0.8243], ["B", 0.365, 0.0647, 0.9035], ["B", 0.1872, 0.3786, 0.8322], ["Nd", 0.37, 0.2937, 0.6342], ["O", 0.2904, 0.5084, 0.2023], ["O", 0.6412, 0.8049, 0.6303], ["B", 0.8686, 0.225, 0.0013], ["Nd", 0.5574, 0.1951, 0.3171], ["O", 0.7574, 0.8692, 0.476], ["B", 0.5307, 0.9469, 0.2327], ["O", 0.3154, 0.103, 0.6337], ["B", 0.1548, 0.3436, 0.444], ["O", 0.6759, 0.0469, 0.4214], ["O", 0.8424, 0.626, 0.5076], ["O", 0.7663, 0.9663, 0.6564], ["B", 0.1317, 0.8729, 0.238], ["Nd", 0.4282, 0.5288, 0.3616], ["O", 0.0827, 0.328, 0.8148], ["B", 0.9428, 0.6737, 0.0558], ["O", 0.3844, 0.6764, 0.1388], ["O", 0.4892, 0.6499, 0.691], ["Nd", 0.9437, 0.0652, 0.177], ["O", 0.3989, 0.3176, 0.3968], ["O", 0.5666, 0.3596, 0.7197], ["O", 0.2006, 0.3399, 0.5474], ["O", 0.5719, 0.0061, 0.1394], ["Nd", 0.0667, 0.4735, 0.1884], ["O", 0.7084, 0.4692, 0.8231], ["O", 0.8793, 0.601, 0.7032], ["O", 0.6697, 0.9345, 0.8425], ["B", 0.5742, 0.6117, 0.013], ["B", 0.7209, 0.0066, 0.7656], ["B", 0.4249, 0.5603, 0.6526], ["O", 0.9528, 0.5589, 0.0307], ["O", 0.7763, 0.2654, 0.3595], ["O", 0.5126, 0.5143, 0.0153], ["Nd", 0.917, 0.7588, 0.366], ["O", 0.7845, 0.1847, 0.0785], ["O", 0.1443, 0.8961, 0.1235], ["O", 0.9552, 0.1526, 0.9693], ["O", 0.739, 0.6808, 0.2876], ["Nd", 0.6165, 0.1169, 0.9641]]}, "structure_after_r2scan": {"lattice_angstrom": [[11.811, -0.123, -0.273], [-0.123, 11.302, 0.436], [-0.273, 0.436, 11.014]], "sites_fractional": [["O", 0.1368, 0.1436, 0.0625], ["O", 0.1683, 0.3562, 0.0698], ["O", 0.0421, 0.9187, 0.5541], ["O", 0.6597, 0.6328, 0.0504], ["B", 0.3507, 0.0074, 0.5478], ["O", 0.2935, 0.5808, 0.6657], ["O", 0.8932, 0.0408, 0.4561], ["B", 0.9154, 0.5634, 0.634], ["Nd", 0.9832, 0.4388, 0.8872], ["B", 0.2647, 0.7848, 0.4057], ["O", 0.3342, 0.2079, 0.2329], ["B", 0.7418, 0.8669, 0.6123], ["B", 0.1561, 0.9061, 0.5342], ["O", 0.4165, 0.9116, 0.586], ["B", 0.6652, 0.6003, 0.3448], ["O", 0.7442, 0.3715, 0.617], ["B", 0.2643, 0.614, 0.7764], ["Nd", 0.6792, 0.4249, 0.0879], ["B", 0.2628, 0.6203, 0.1625], ["B", 0.6374, 0.3304, 0.6235], ["O", 0.0148, 0.9406, 0.8774], ["O", 0.6209, 0.5046, 0.2883], ["O", 0.9234, 0.7149, 0.1697], ["O", 0.8534, 0.4251, 0.2486], ["B", 0.1092, 0.2525, 0.099], ["Nd", 0.0854, 0.1326, 0.8172], ["O", 0.555, 0.274, 0.1596], ["O", 0.5886, 0.2496, 0.5515], ["O", 0.0558, 0.3752, 0.4469], ["O", 0.4893, 0.7262, 0.9933], ["O", 0.3292, 0.3588, 0.8202], ["B", 0.0347, 0.4884, 0.4865], ["O", 0.606, 0.6299, 0.4465], ["Nd", 0.296, 0.028, 0.1421], ["Nd", 0.7281, 0.8064, 0.131], ["O", 0.2893, 0.7222, 0.8164], ["Nd", 0.3884, 0.3344, 0.0398], ["B", 0.9777, 0.0216, 0.5485], ["O", 0.8072, 0.9358, 0.2895], ["O", 0.9858, 0.1049, 0.63], ["O", 0.8178, 0.3577, 0.966], ["O", 0.3933, 0.1301, 0.9862], ["O", 0.1745, 0.6598, 0.0929], ["O", 0.9674, 0.7526, 0.9607], ["B", 0.404, 0.757, 0.0671], ["Nd", 0.5381, 0.8252, 0.455], ["O", 0.2348, 0.8423, 0.2903], ["O", 0.0414, 0.9055, 0.308], ["O", 0.4415, 0.0434, 0.809], ["O", 0.4244, 0.4911, 0.5556], ["Nd", 0.4787, 0.8328, 0.7793], ["Nd", 0.1706, 0.8159, 0.9416], ["B", 0.8088, 0.3459, 0.3174], ["Nd", 0.7879, 0.1645, 0.5764], ["O", 0.714, 0.1179, 0.7755], ["Nd", 0.6824, 0.5806, 0.6558], ["O", 0.5599, 0.8102, 0.248], ["O", 0.0375, 0.5773, 0.3989], ["O", 0.5624, 0.3184, 0.9231], ["O", 0.0068, 0.496, 0.6056], ["B", 0.7866, 0.97, 0.408], ["B", 0.9438, 0.8763, 0.9515], ["O", 0.2042, 0.5247, 0.8432], ["B", 0.3078, 0.2705, 0.328], ["O", 0.2309, 0.997, 0.5533], ["O", 0.3605, 0.7229, 0.4187], ["O", 0.4688, 0.9888, 0.2795], ["O", 0.0142, 0.2579, 0.1678], ["O", 0.8676, 0.9224, 0.0205], ["O", 0.1904, 0.7999, 0.4969], ["O", 0.2499, 0.0209, 0.8782], ["O", 0.3537, 0.8607, 0.038], ["O", 0.1957, 0.2799, 0.3575], ["B", 0.5929, 0.3997, 0.8332], ["B", 0.3597, 0.0643, 0.8862], ["B", 0.2228, 0.4025, 0.8189], ["Nd", 0.3915, 0.2859, 0.6174], ["O", 0.2591, 0.5223, 0.2434], ["O", 0.6544, 0.7954, 0.6482], ["B", 0.848, 0.2411, 0.9749], ["Nd", 0.5421, 0.1775, 0.3466], ["O", 0.7825, 0.8577, 0.498], ["B", 0.5391, 0.9265, 0.211], ["O", 0.3949, 0.1117, 0.5046], ["B", 0.1541, 0.3067, 0.4692], ["O", 0.6856, 0.0335, 0.4322], ["O", 0.8515, 0.6256, 0.5476], ["O", 0.7786, 0.9571, 0.6827], ["B", 0.127, 0.879, 0.2417], ["Nd", 0.4356, 0.537, 0.3498], ["O", 0.128, 0.3346, 0.8103], ["B", 0.9522, 0.6717, 0.0659], ["O", 0.372, 0.6743, 0.1584], ["O", 0.4848, 0.6577, 0.6664], ["Nd", 0.9478, 0.0531, 0.1589], ["O", 0.3938, 0.3296, 0.3882], ["O", 0.5671, 0.3695, 0.7117], ["O", 0.2016, 0.2771, 0.5771], ["O", 0.5939, 0.9744, 0.1133], ["Nd", 0.0655, 0.4576, 0.2206], ["O", 0.6437, 0.5026, 0.8525], ["O", 0.8814, 0.5585, 0.7502], ["O", 0.6515, 0.9269, 0.8549], ["B", 0.547, 0.6185, 0.0295], ["B", 0.7133, 0.9975, 0.778], ["B", 0.4029, 0.5805, 0.6278], ["O", 0.9663, 0.5546, 0.0499], ["O", 0.7572, 0.2621, 0.3737], ["O", 0.4902, 0.5142, 0.0472], ["Nd", 0.919, 0.7459, 0.3831], ["O", 0.7912, 0.1591, 0.0489], ["O", 0.1241, 0.9136, 0.1201], ["O", 0.9402, 0.2158, 0.9094], ["O", 0.7503, 0.6714, 0.3038], ["Nd", 0.6051, 0.1152, 0.9573]]}, "run_times": ["r²SCAN and HSE06 on the channel's crystal in our DFT code (4 atoms): 11 s on 16 vCPUs (Intel Xeon).", "melt, quench and vibrations of the glass with PET-MAD, 6 runs (115 atoms): 2,165 to 6,519 s each on 4 vCPUs (AMD EPYC).", "r²SCAN relaxation of the glass in our DFT code, 6 runs (115 atoms): 483 to 1,051 s each on 16 vCPUs (Intel Xeon).", "levels of the glass in our DFT code, once with HSE06 and twice with dielectric-dependent PBE0, 6 runs (115 atoms): 318 to 450 s each on 16 vCPUs (Intel Xeon).", "melt and quench of the insulator on the channel with PET-MAD, 10 runs (297 atoms): 1,228 to 1,714 s each on 16 vCPUs (AMD EPYC).", "r²SCAN relaxation of the stack in our DFT code, 10 runs (387 atoms): 677 to 1,624 s each on 16 vCPUs (Intel Xeon)."]}